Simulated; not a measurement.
{"formula": "Ca5In", "space_group": "P4/mmm", "property": "relaxed structure and formation energy", "method": {"name": "r²SCAN", "program": "dft", "known_error": "On alloys and other crystals with few anions or none in our tests, it missed measured formation enthalpies by 0.05 eV per atom and volumes by 1.5% on average. Its competing phases and elements may have used any of our builds. Put on one zero, their energies agreed within 0.13 meV per atom in nine of ten, but about one magnetic run in fifty ended in another state."}, "notes": ["A learned potential took the relaxation's first steps, and DFT finished it. No distortion of lower symmetry was looked for, except any that an order of spins or orbitals brings, so the crystal may be unstable against one.", "The hull is built from a list of measured and predicted phases of these elements, in the same method. Most of those were relaxed by a learned potential and then loosely by DFT, which in a few left the potential's cell as it was.", "The states at the Fermi level are averaged over about 0.1 eV.", "A label such as Ca1 counts that element's sites, in the structure's order.", "The formation energy is relative to fcc Ca and tetragonal In.", "Our list of phases has no other structure of this formula, so none was compared."], "values": {"formation_energy_eV_per_atom": -0.199, "energy_above_hull_meV_per_atom": 59, "cohesive_energy_eV_per_atom": 2.34, "band_gap_eV": 0.0, "states_at_fermi_level_per_eV_per_atom": 0.72, "unenhanced_sommerfeld_coefficient_mJ_per_K2_per_mol_of_atoms": 1.69, "density_g_per_cm3": 2.29, "volume_Å3_per_atom": 38.07, "magnetic_order": "none", "dimensions_of_bonding": 3, "is_polar": false, "nearest_neighbours_Å": {"Ca–In": 3.33, "Ca–Ca": 3.66}, "neighbours": {"Ca1": "12 Ca (8 at 3.91 and 4 at 3.92 Å) [cuboctahedron]", "Ca2": "4 In at 3.33 Å and 9 Ca (1 at 3.66, 4 at 3.92 and 4 at 3.96 Å)", "Ca3": "12 Ca (4 at 3.91, 4 at 3.92 and 4 at 3.96 Å) [cuboctahedron]", "In": "8 Ca at 3.33 Å [cube]"}, "shortest_distances_of_other_pairs_Å": {"In–In": 3.92}, "lowest_mixture_of_other_formulas": [{"formula": "Ca8In3", "space_group": "P-1", "share_of_atoms": 0.611, "formation_energy_eV_per_atom": -0.423, "structure_is_from": "the Materials Project"}, {"formula": "Ca", "share_of_atoms": 0.389}], "energy_above_that_mixture_meV_per_atom": 59}, "structure": {"cell": {"a": 3.925, "c": 14.827}, "sites": [["Ca", "1a", 0, 0, 0], ["Ca", "2g", 0, 0, 0.3765], ["Ca", "2h", 0.5, 0.5, 0.186], ["In", "1d", 0.5, 0.5, 0.5]], "relaxed_in": "r²SCAN", "before_relaxation": {"source": "a calculated one from the Alexandria database", "space_group": "P4/mmm", "cell": {"a": 3.874, "c": 15.039}, "sites": [["Ca", "1a", 0, 0, 0], ["Ca", "2g", 0, 0, 0.3735], ["Ca", "2h", 0.5, 0.5, 0.1848], ["In", "1d", 0.5, 0.5, 0.5]]}}, "notes_on_the_results": {"notes": ["The relaxed crystal is itself among the listed phases, one from Alexandria.", "No lower state came from starting with parallel or opposed spins."]}, "run_times": {"relaxation_and_ground_state": ["The learned potential PET-MAD, first guess at the structure, which DFT may not use (6 atoms): 15 s on 4 vCPUs (AMD EPYC).", "r²SCAN single point, 10 runs: from 7 s (6 atoms, 243 k-points, light settings) to 33 s (12 atoms, 100 k-points, spin-polarised, light settings) on 4 vCPUs (AMD EPYC), summing to 2.5 min.", "r²SCAN single point, 2 runs (12 atoms, spin-polarised, light settings): 10 s (100 k-points) and 14 s (128 k-points) on 16 vCPUs (AMD EPYC).", "r²SCAN relaxation (6 atoms, 196 k-points, 5 steps): 15 s on 4 vCPUs (AMD EPYC).", "r²SCAN relaxation (6 atoms, 392 k-points, 6 steps): 13 s on 16 vCPUs (AMD EPYC).", "r²SCAN single point with band energies (6 atoms, 196 k-points, bands at 111 k-points): 19 s on 4 vCPUs (AMD EPYC).", "Together these used 23 vCPU-minutes."]}}